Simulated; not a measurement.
{"formula": "C13H17BrN2O", "space_group": "P2_1", "property": "spin–orbit splittings at the band edges", "method": {"name": "r²SCAN with spin–orbit coupling", "program": "dft", "known_error": "In our tests on 11 semiconductors with no atom heavier than tellurium, r²SCAN's split-off energies were typically 5% under the measured ones (in Carrier and Wei, arXiv:cond-mat/0403409), while its gaps are usually too narrow, and its spin splittings have had only one test against measurement (Sakano et al., arXiv:1205.3005)."}, "notes": ["The bands, and so the gap, were made self-consistent with spin–orbit coupling, with no atom moved.", "Coordinates of k are in the reciprocal axes of the conventional cell.", "The remaining notes are on the crystal's structure and ground state.", "In a crystal of molecules, the gap in r²SCAN+rVV10 was typically 35 to 45% narrower than by G₀W₀ in our tests."], "structure": {"cell": {"a": 6.996, "b": 8.413, "c": 11.037, "beta": 102.17}, "sites": [["C", "2a", 0.0384, 0, 0.1442], ["C", "2a", 0.2127, 0.1034, 0.805], ["C", "2a", 0.2672, 0.7348, 0.5405], ["C", "2a", 0.2284, 0.9453, 0.8442], ["C", "2a", 0.2602, 1.0012, 0.1629], ["C", "2a", 0.2769, 0.9172, 0.5521], ["C", "2a", 0.3222, 0.8436, 0.3601], ["C", "2a", 0.3609, 0.8567, 0.2312], ["C", "2a", 0.3819, 0.1883, 0.8035], ["C", "2a", 0.4169, 0.4591, 0.1176], ["C", "2a", 0.4112, 0.8746, 0.8822], ["C", "2a", 0.4143, 0.3543, 0.7623], ["C", "2a", 0.4371, 0.6154, 0.1577], ["H", "2a", 0.0241, 0.5998, 0.9143], ["H", "2a", -0.0086, 0.0111, 0.2322], ["H", "2a", 0.0225, 0.3905, 0.9014], ["H", "2a", 0.0695, 0.1563, 0.7734], ["H", "2a", 0.126, 0.6877, 0.5505], ["H", "2a", 0.0965, 0.8768, 0.8416], ["H", "2a", 0.1383, 0.9678, 0.5636], ["H", "2a", 0.285, 0.5978, 0.3752], ["H", "2a", 0.2742, 0.4043, 0.0914], ["H", "2a", 0.3047, 0.0836, 0.4056], ["H", "2a", 0.3033, 1.005, 0.0735], ["H", "2a", 0.32, 0.1082, 0.2138], ["H", "2a", 0.3842, 0.6775, 0.6072], ["H", "2a", 0.3313, 0.3796, 0.6686], ["H", "2a", 0.3942, 0.9557, 0.6275], ["H", "2a", 0.3772, 0.444, 0.8255], ["H", "2a", 0.4212, 0.7514, 0.9123], ["O", "2a", 0.2831, 0.7124, 0.1659], ["N", "2a", 0.2962, 0.7086, 0.4143], ["N", "2a", 0.3185, 0.9664, 0.4329], ["Br", "2a", 0.2129, 0.3341, 0.3936]], "relaxed_in": "r²SCAN+rVV10", "starting_structure": "a measured one from the Crystallography Open Database"}, "values": {"r²SCAN_gap_without_the_coupling_eV": 3.96, "r²SCAN_gap_with_the_coupling_eV": 3.92, "valence_top_at": "near k = (0, 0.08, 0)", "conduction_bottom_at": "zone-boundary point k = (0.5, 0, 0)", "valence_spin_splitting_meV": 10, "valence_spin_splitting_coefficient_α_eV_Å": 0.08, "conduction_spin_splitting_meV": 0, "conduction_spin_splitting_coefficient_α_eV_Å": "under 0.05"}, "ground_state": {"method": "r²SCAN+rVV10", "program": "dft", "energy_above_hull_meV_per_atom": 158, "magnetic_order": "none"}, "notes_on_the_results": {"notes": ["Without the coupling, neither edge is a threefold level that lies clear of the other bands, so no split-off energy is given.", "Spins at the valence edge: the band's two branches lie 9.5 meV apart. The edge lies 0.062 Å⁻¹ from Γ, where time reversal makes them meet, and 2.2 meV higher than the band there. Near Γ they part by 2αk, with a linear coefficient α of 0.08 eV Å along [0 1 0] and under 0.05 across it. The spins point towards the point or away from it, in a radial pattern, one way where k lies along [1 0 2] and the other way where it lies across that. Their component along any one axis makes up at most 87% of their squared length, with each direction of k weighted by its splitting squared. Rashba's pattern makes up 0% of the spins' squared length, with the same weights.", "Spins at the conduction edge: the band's two branches lie within 1 meV of each other. Near the zone-boundary point k = (0.5, 0, 0) they have no splitting that is linear in k, or one with a coefficient under 0.05 eV Å.", "The remaining notes are on the crystal's structure and ground state.", "Its volume ends 7% smaller than in the measured structure from which it began. The calculation leaves out thermal and zero-point expansion."]}, "run_times": {"this_property": ["r²SCAN single point, 2 runs (68 atoms): 6 s (16 k-points) and 22 s (72 k-points) on 16 vCPUs.", "r²SCAN single point with band energies, 3 runs (68 atoms, 16 k-points): from 14 s (bands at 11 k-points) to 42 s (bands at 23 k-points) on 16 vCPUs (Intel Xeon), summing to 92 s.", "r²SCAN+SOC single point with band energies (68 atoms, 16 k-points, with a search for the band edges over many further k-points): 3.0 min on 16 vCPUs (Intel Xeon).", "Together these used 79 vCPU-minutes."]}}